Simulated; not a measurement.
{"reaction": "[GaMe2(vinyl)]2 → 2 GaMe2(vinyl)", "what": "Splitting the dimer of dimethyl(vinyl)gallium, in the gas", "ligands": {"Me": "methyl", "vinyl": "vinyl"}, "about": "Each species is calculated as one uncharged molecule in vacuum, in its lowest form found, whatever its form in a real solid, liquid or vapour. Molecules are chosen to fill series, and some have never been made.", "series": ["Splitting the dimer of MMe2(vinyl), in the gas", "Splitting the dimer of Ga(vinyl)Z2, in the gas", "Splitting the dimer of GaMe2Z, in the gas"], "method": {"program": "The DFT code, in Gaussian basis sets, with all electrons and scalar relativity (X2C).", "structures": "Shapes, conformers and spins were searched with the learned potential OrbMol-v2. The lowest few of each spin were then relaxed in PBE0-D3(BJ), which also gave the harmonic vibrations. That used x2c-TZVPPall on C and H, and the energies' basis on other atoms.", "energies": "Single points on those structures, each with a search for lower electronic states, in x2c-TZVPPall (quadruple zeta from K on) with added diffuse functions, and with no counterpoise correction. Open shells are unrestricted, and so is a singlet where that lowers it. Each species has the spin that is lowest in ωB97M-V, which is the main method. ωB97M(2) is a double hybrid.", "CCSD(T)": "On restricted Hartree–Fock orbitals, in x2c-TZVPPall, plus MP2's change on going to x2c-QZVPPall with added diffuse functions. Hf to Hg instead have cc-pwCVTZ-PP and cc-pwCVQZ-PP, with core potentials. The valence is correlated, with any shells just under it, and the rest is frozen. It isn't extrapolated to a complete basis.", "thermal_terms": "An ideal gas at 1 bar, of rigid rotors with PBE0-D3(BJ)'s unscaled harmonic vibrations. The entropy of modes under about 100 cm⁻¹ is damped by Grimme's formula. Only one conformer counts, so entropies and free energies of floppy molecules are rough. All the methods share these terms, and the spin–orbit shift.", "charges_and_bond_orders": "Intrinsic charges and spin populations come from the DFT code's own form of intrinsic atomic orbitals, and bond orders are Wiberg–Mayer indices in similar orbitals.", "spin_orbit_coupling": "Only degenerate radicals' first-order lowering is counted, from their PBE0 orbitals, or for a free atom from the DFT code's built-in PBE atom."}, "check_against_measurements": "This reaction counts as unchecked, as the check had too few cases like it. On 20 measured enthalpies of splitting dimers (halides of Li, Na, K, Al, Ga, In, Sn and Fe, and Al2Me6), ωB97M-V is off by a mean of 5 kJ/mol (3.1%), and passes the marks that were set beforehand.", "check_of_the_search": "Of 139 random reactions that were searched again, with 2.5 times the effort and other random starts, 0 of 263 species and 2 of 32 saddles came out over 4 kJ/mol lower. The largest fall in a barrier was 41 kJ/mol (13%). The reaction enthalpies moved by a mean of 0.1 kJ/mol (0.04%). That leaves out 1 whose repeat hadn't ended.", "products_less_reactants": {"enthalpy_at_298_K_kJ_per_mol": {"ωB97M-V": 61.6, "PBE0-D3(BJ)": 69.2, "r²SCAN-D4": 79.2, "ωB97M(2)": 65.6, "CCSD(T)": 68.8}, "agreement": "The 5 values agree on its sign. They span 18 kJ/mol, or 28% of ωB97M-V's.", "its_parts_kJ_per_mol": {"ωB97M-V electronic energy": 68.1, "spin–orbit shift": 0.0, "PBE0-D3(BJ) zero-point energy": -7.8, "heating to 298 K": 1.4}, "PBE0-D3(BJ)_entropy_at_298_K_J_per_mol_K": 216, "ωB97M-V_Gibbs_energy_at_1_bar_kJ_per_mol": {"298 K": -3, "500 K": -45, "700 K": -85}, "D3(BJ)_dispersion's_part_of_PBE0's_value_kJ_per_mol": 27.5}, "ceilings_on_the_rate": {"method": "A rough ceiling, as no path was searched: the equilibrium constant, times the rate at which the two products would rejoin if every collision of hard spheres 5 Å across did so, and at most kT/h. A barrier to rejoining, a change of spin or the need to line up makes the real rate lower, perhaps by powers of ten. It's the forward rate alone, in the high-pressure limit, so a small molecule at a reactor's pressure can be far slower, and a surface far faster. The rates aren't checked against measurements, and an error of 10 kJ/mol changes one 8-fold at 300 °C. The methods share their entropies, whose error can be tenfold too, and isn't in the spread.", "200 °C": {"log10_of_the_rate_per_s": {"ωB97M-V": 13.0, "PBE0-D3(BJ)": 12.9, "r²SCAN-D4": 11.8, "ωB97M(2)": 13.0, "CCSD(T)": 12.9}, "spread_across_methods_in_powers_of_ten": 1.2, "at the cap that kT/h sets": ["ωB97M-V", "ωB97M(2)"]}, "300 °C": "In every method it's at the cap that kT/h sets, 10^13.1 per s, so the energies don't limit it.", "400 °C": "In every method it's at the cap that kT/h sets, 10^13.1 per s, so the energies don't limit it."}, "species": [{"species": "[GaMe2(vinyl)]2", "name": "dimethyl(vinyl)gallium dimer", "formula": "C8H18Ga2", "spin": "singlet", "starts_relaxed": {"by the learned potential": 76, "by DFT, until clearly higher": 3}, "in_PBE0-D3(BJ)": {"bonds_to_the_centre": [{"ligand": "Me", "count": 4, "distances_Å": {"Ga–C": 1.964}, "bond_order": 0.87, "relaxed_force_constant_N_per_m": 227, "ligand's_intrinsic_charge_e": -0.28}, {"ligand": "vinyl", "count": 2, "binds": "bridging", "distances_Å": {"Ga–C": [2.141, 2.175]}, "sum_of_those_bonds'_orders": 0.95, "ligand's_intrinsic_charge_e": -0.21}], "angles_degrees": {"C–Ga–C": [101, 102, 104, 110, 127]}, "distance_between_the_centres_Å": 2.634, "bond_order_between_the_centres": 0.2, "centre's_charge_e": {"intrinsic": 0.8, "Bader": 1.32}, "dipole_moment_D": 0.22, "highest_filled_level_eV": -7.39, "orbital_gap_eV": 6.17, "zero_point_energy_kJ_per_mol": 600.6, "entropy_at_298_K_J_per_mol_K": 562, "strongest_harmonic_infrared_bands_[cm⁻¹,km/mol]": [[310, 130], [398, 83], [755, 119], [763, 118], [3137, 88]], "atoms_Å": "Ga 0.000 0.000 0.000; C -0.010 1.712 0.962; H -0.733 1.702 1.778; H -0.270 2.524 0.280; H 0.978 1.920 1.379; C 1.124 -0.476 -1.537; H 0.923 -1.485 -1.900; H 0.953 0.219 -2.361; H 2.179 -0.422 -1.261; C 1.205 -2.347 1.432; C 0.214 -1.458 1.553; H 1.819 -2.667 2.271; H 1.445 -2.802 0.474; H 0.044 -1.058 2.553; Ga -1.638 -1.990 0.545; C -2.908 -1.976 2.043; H -2.880 -1.024 2.574; H -2.662 -2.772 2.748; H -3.924 -2.140 1.681; C -1.314 -3.470 -0.702; H -0.545 -3.229 -1.438; H -0.996 -4.363 -0.161; H -2.232 -3.711 -1.243; C -2.347 -0.313 -1.841; C -2.100 -0.200 -0.532; H -3.135 0.243 -2.345; H -1.762 -0.976 -2.473; H -2.738 0.490 0.021"}}, {"species": "GaMe2(vinyl)", "name": "dimethyl(vinyl)gallium", "formula": "C4H9Ga", "spin": "singlet", "starts_relaxed": {"by the learned potential": 32, "by DFT, until clearly higher": 1}, "in_PBE0-D3(BJ)": {"bonds_to_the_centre": [{"ligand": "Me", "count": 2, "distances_Å": {"Ga–C": 1.961}, "bond_order": 0.88, "relaxed_force_constant_N_per_m": 229, "ligand's_intrinsic_charge_e": -0.31}, {"ligand": "vinyl", "count": 1, "distances_Å": {"Ga–C": 1.95}, "bond_order": 0.87, "relaxed_force_constant_N_per_m": 241, "ligand's_intrinsic_charge_e": -0.29}], "angles_degrees": {"C–Ga–C": [119, 120, 121]}, "centre's_charge_e": {"intrinsic": 0.91, "Bader": 1.33}, "dipole_moment_D": 0.03, "highest_filled_level_eV": -7.5, "orbital_gap_eV": 6.37, "zero_point_energy_kJ_per_mol": 296.4, "entropy_at_298_K_J_per_mol_K": 389, "strongest_harmonic_infrared_bands_[cm⁻¹,km/mol]": [[582, 102], [708, 42], [778, 63], [1008, 43], [1226, 31]], "atoms_Å": "Ga 0.000 0.000 0.000; C 1.863 -0.563 -0.241; H 2.579 0.242 -0.079; H 2.009 -0.957 -1.250; H 2.097 -1.374 0.453; C -1.468 -1.254 -0.341; H -1.336 -2.166 0.246; H -2.443 -0.828 -0.106; H -1.468 -1.553 -1.393; C 0.619 2.691 0.836; C -0.363 1.824 0.586; H 0.435 3.711 1.167; H 1.665 2.418 0.720; H -1.384 2.175 0.725"}}], "notes_on_the_results": {"remarks": ["The dimer is bridged by 2 vinyl."]}, "run_times": ["search over shapes, conformers and spins, with the learned potential OrbMol-v2, 2 runs (14 to 28 atoms): 74 to 687 s each on 4 vCPUs (AMD EPYC).", "PBE0-D3(BJ) relaxations and vibrations, in the DFT code (28 atoms): 592 s on 16 vCPUs (AMD EPYC).", "single points in four functionals, with PBE0's charges and bond orders, in the DFT code (28 atoms): 228 s on 16 vCPUs (AMD EPYC).", "PBE0-D3(BJ) relaxations and vibrations, in the DFT code (14 atoms): 167 s on 4 vCPUs (AMD EPYC).", "single points in four functionals, with PBE0's charges and bond orders, in the DFT code (14 atoms): 148 s on 4 vCPUs (AMD EPYC).", "CCSD(T) in a triple-zeta basis, and MP2 in a quadruple-zeta one, in the DFT code (28 atoms): 42 s on one H200.", "CCSD(T) in a triple-zeta basis, and MP2 in a quadruple-zeta one, in the DFT code (14 atoms): 60 s on 16 vCPUs (AMD EPYC)."]}